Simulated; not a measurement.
{"formula": "Ca3Ir7B2", "space_group": "R-3m", "property": "Bader charges", "method": {"name": "r²SCAN, with Bader's analysis of the density", "program": "our DFT code", "known_error": "In our tests on over 100 crystals, our DFT code's and VASP's mean charges of an element differed by 0.01 e in the median, and by about 0.3 e at most, in perchlorates, where our DFT code's match a calculation with all the electrons."}, "notes": ["A Bader charge is not an oxidation state: in a salt it's usually smaller, and in an alloy it also counts how the atoms share the space.", "Our own script averages the atoms' charges, and gives any maximum of the density on a bond between two like atoms of a non-metal or metalloid to those atoms.", "Electrons between the atoms, as in an electride, count as an atom's unless the density has a maximum there.", "The values leave out spin–orbit coupling."], "values": {"mean_charges_e": {"Ca": 1.39, "Ir": -0.64, "B": 0.15}, "mean_basin_volumes_Å3": {"Ca": 12.1, "Ir": 19.7, "B": 6.7}}, "structure": {"cell": {"a": 5.396, "c": 22.361}, "sites": [["Ca", "3a", 0, 0, 0], ["Ca", "6c", 0, 0, 0.1413], ["Ir", "3b", 0, 0, 0.5], ["Ir", "18h", 0.1658, 0.8342, 0.264], ["B", "6c", 0, 0, 0.3362]], "relaxed_in": "r²SCAN", "starting_structure": "a calculated one from the Alexandria database"}, "ground_state": {"method": "r²SCAN", "program": "our DFT code", "energy_above_hull_meV_per_atom": 71, "magnetic_order": "none"}, "run_times": {"this_property": ["Our DFT code, r²SCAN single point with Bader charges (12 atoms, 500 k-points): 35 s on 4 vCPUs (AMD EPYC)."]}}